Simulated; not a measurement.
{"formula": "Cd4TeSe3", "space_group": "R3m", "property": "point defect", "of": {"defect": "Te on Se's site", "site": ["Se", "3a", 0, 0, 0.0612]}, "method": {"name": "HSE06 supercell at one k-point, with the atoms held where r²SCAN+rVV10 left them after a search in PBEsol, and corrected for its size", "program": "VASP 6.6.1, with our DFT code for the band gap and the permittivities, and pydefect 0.10.1 for the correction", "known_error": "This sort of defect wasn't checked systematically, but donors' levels deeper than 0.1 eV were 0.3 eV from measured ones on average, and anion vacancies' 0.5 eV."}, "notes": ["An electron that might trap itself beside it wasn't sought. Only the nearest neighbours are listed, so longer bonds may be left out.", "The remaining notes are on the crystal's structure and ground state.", "The ground state's two gaps alone don't show whether spin–orbit coupling has inverted the bands.", "With spin–orbit coupling a gap in r²SCAN+rVV10 is usually too narrow, unless the bands are inverted, so it needn't be nearer the real one than the gap without."], "caution": "Some of these results are doubtful; see the notes after them.", "values": {"host_band_gap_eV": 0.92, "stable_charges": [0], "transition_levels": []}, "structure": {"cell": {"a": 4.388, "c": 42.991}, "sites": [["Cd", "3a", 0, 0, 0], ["Cd", "3a", 0, 0, 0.2419], ["Cd", "3a", 0, 0, 0.4943], ["Cd", "3a", 0, 0, 0.747], ["Te", "3a", 0, 0, 0.3074], ["Se", "3a", 0, 0, 0.0612], ["Se", "3a", 0, 0, 0.5559], ["Se", "3a", 0, 0, 0.8085]], "relaxed_in": "r²SCAN+rVV10", "starting_structure": "a calculated one from the Alexandria database"}, "ground_state": {"method": "r²SCAN+rVV10", "program": "our DFT code", "energy_above_hull_meV_per_atom": 14, "magnetic_order": "none"}, "notes_on_the_results": {"notes": ["Charges from +2 to −2 were calculated, in a supercell of 56 atoms whose images lie 11.6 Å apart. There, at one mean-value k-point, away from Γ, VASP relaxed 15 defect structures with PBEsol, and then, with r²SCAN+rVV10, the best at each charge that the defect held. A relaxation stops, often at its first step in the second functional, once it is predicted to gain under 4 meV more in the first or 8 meV in the second, and that gain is counted. One that runs out of steps may have up to 50 meV left. The size correction (after Kumagai and Oba) uses a static permittivity of 9.8 to 10.0 by axis, from our DFT code's perturbation theory with r²SCAN. That functional gives this crystal a direct gap of only 0.53 eV, so the permittivity is a rough one, from a coarse k-mesh that avoids the points of high symmetry. Of three sites it is on the one that is lowest at a charge of 0, by 0.00 and 0.01 eV in PBEsol. Its other charges were started only there, and on another site its levels may differ.", "VASP then ran HSE06 on one of the defect's structures and on the perfect cell, with the atoms held. Those are the states that were stable in r²SCAN or might become so, and the hybrid hasn't tested any other charge. The valence-band top is the perfect cell's highest level, moved by r²SCAN's step from its k-point to the true top, and the gap of 0.9 eV is HSE06's by our DFT code. These values leave out spin–orbit coupling, which narrows the ground state's gap by 0.26 eV.", "The defect is neutral at every Fermi level, with no level found in the gap. No positive state was found to be stable in the gap. No negative state was found to be stable in the gap.", "Counting from the valence-band top, the study from r²SCAN+rVV10's energies, in the same gap, has no level in the gap.", "At a charge of 0, it has 4 Cd at 2.79 Å, where Se had 4 Cd at 2.63 to 2.66 Å.", "The remaining notes are on the crystal's structure and ground state.", "Another structure of this formula, one from the Materials Project in space group Pmm2, lies 6 meV per atom below the crystal.", "In r²SCAN+rVV10, a gap as narrow as this crystal's is often half the real one, or less."]}, "run_times": {"this_property": ["Our DFT code, r²SCAN single point, 2 runs (8 atoms): 10 s (49 k-points) and 12 s (196 k-points) on 4 vCPUs (AMD EPYC).", "Our DFT code, r²SCAN single point with band energies, 3 runs (8 atoms): from 11 s (100 k-points, bands at 4 k-points) to 22 s (98 k-points, bands at 59 k-points) on 4 vCPUs (AMD EPYC), summing to 45 s.", "Our DFT code, HSE06 single point (8 atoms, 100 k-points): 40 min on 16 vCPUs (AMD EPYC).", "Our DFT code, r²SCAN DFPT permittivity and Born charges with their ground state (8 atoms, 49 k-points): 7.3 min on 4 vCPUs (AMD EPYC).", "Our DFT code, r²SCAN DFPT Γ-point phonons with their ground state (8 atoms, 49 k-points): 9.7 min on 16 vCPUs (AMD EPYC).", "pydefect, finite-size charge corrections, 12 runs: 2 to 3 s each on 4 vCPUs (AMD EPYC), summing to 32 s.", "Its runs, timed or not, include those on the perfect crystal, and the semilocal search for the defect's structures."]}}